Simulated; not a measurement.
{"formula": "Ba2Lu2O5", "space_group": "Ima2", "property": "quasiparticle band gap", "method": {"name": "G₀W₀ from r²SCAN with the DFT code's correction for the incomplete basis and the self-energy's off-diagonal terms, without phonons or spin–orbit coupling, but for the values that name the coupling", "program": "The DFT code, with the basis correction and the off-diagonal terms from", "known_error": "In our tests on 3 compounds of Lu, G₀W₀ from r²SCAN with the basis correction and the self-energy's diagonal alone was 0.5 eV (8%) wider than the one measured band gap, of 5.79 eV. It lay from 0 to 0.12 eV below the 2 measured optical gaps, which excitons can lower, and differed from them by 4% in the median. Spin–orbit coupling was included in 2 of those tests. This record also has the off-diagonal terms, which usually narrow the gaps of Lu's oxides. With them and with spin–orbit coupling, in one compound of Lu, G₀W₀ from r²SCAN was 0.1 eV (1%) wider than the one measured band gap, of 5.79 eV."}, "notes": ["For the gap with spin–orbit coupling, each band edge is moved as the coupling moves it in r²SCAN.", "r²SCAN puts lutetium's filled 4f level too high, so the change that the coupling makes there may be far too large.", "Excitons absorb light below this gap: by some tens of meV in a covalent semiconductor, by up to several tenths of an eV in an oxide, and by 1 to 4 eV where molecular ions or separate groups, such as NO₂⁻ or VO₄³⁻, hold them.", "Coordinates of k are in the reciprocal axes of the conventional cell."], "caution": "Some of these results are doubtful; see the notes after them.", "structure": {"cell": {"a": 16.55, "b": 6.312, "c": 6.132}, "sites": [["Ba", "8c", 0.1071, 0.0222, 0], ["Lu", "4a", 0, 0, 0.4933], ["Lu", "4b", 0.25, 0.5691, 0.0316], ["O", "4b", 0.25, 0.6412, 0.3651], ["O", "8c", 0.0113, 0.7456, 0.2461], ["O", "8c", 0.1373, 0.0642, 0.4721]], "relaxed_in": "r²SCAN", "starting_structure": "a calculated one from the Open Quantum Materials Database"}, "values": {"band_gap_eV": 4.38, "gap_type": "indirect, but nearly direct", "valence_top_at": "zone-boundary point k = (1, 0, 0)", "conduction_bottom_at": "Γ", "least_direct_gap_eV": 4.4, "least_direct_gap_at": "Γ", "numerical_error_eV": 0.25, "quasiparticle_weight_at_valence_top": null, "quasiparticle_weight_at_conduction_bottom": 0.84, "gap_between_the_same_states_in_r²SCAN_eV": null, "gap_between_the_same_states_with_bare_exchange_eV": null, "band_gap_with_spin_orbit_eV": 4.27, "least_direct_gap_with_spin_orbit_eV": 4.28}, "ground_state": {"method": "r²SCAN", "program": "dft", "energy_above_hull_meV_per_atom": 36, "band_gap_eV": 2.61, "magnetic_order": "none"}, "notes_on_the_results": {"notes": ["Other k-points, in another valley or along a flat band, lie so near an edge in energy that whether the gap is direct is too close to tell. Taken at face value, the valence band is 0.01 eV lower at Γ than at the zone-boundary point k = (1, 0, 0).", "In r²SCAN the valence-band top is at Γ, where G₀W₀'s band is too near its own top to tell which is higher.", "On 16 k-points, with the screening and the empty bands cut off at 100 eV, G₀W₀'s gap is an unconverged 4.13 eV between the two states that form the edges with the basis correction, but before the bands mix. Extrapolating the mesh, from 9 and 16 points, changes that by 0.00 eV. The DFT code's own correction for the incomplete basis, taken from two further runs on that finer mesh, one without it and one with it and with the program's own choice of bands and screening cutoff, changes it by +0.57 eV. The self-energy's off-diagonal terms, which let the bands mix, are from one more run on that mesh, and change the gap by −0.32 eV. The numerical error is about ±0.25 eV, mostly from the basis. The basis's share of that error isn't measured for this crystal, but is taken as 40% of the correction, and at least 0.25 eV. That of the mixing isn't estimated, and is left out.", "Where r²SCAN mixes Lu's filled 4f levels into the valence top, the off-diagonal terms can undo part of that and raise the top, though no second code has checked by how much.", "The off-diagonal terms bring another state to the valence top, so its weight Z and the gaps between the same states aren't given.", "The compact f levels of Lu converge very slowly with the basis in GW, so where they form a band edge, the gap rests on the DFT code's correction for that basis, and may be off by a few tenths of an eV. Its accuracy isn't established for Lu, where the error may be larger.", "The quasiparticle equation is linearised, but for the off-diagonal terms' effect, which is the difference between its roots with and without them. The weights Z are from the runs without the basis correction.", "The DFT code gives the quasiparticle levels and their correction for the basis, and our own scripts extrapolate them in k-points and interpolate them onto a denser mesh of k-points.", "The remaining notes are on the crystal's structure and ground state.", "Another structure of this formula, one built by analogy in space group Pbam, lies 6 meV per atom below the crystal."]}, "run_times": {"this_property": ["G₀W₀@r²SCAN quasiparticle energies with their ground state (18 atoms, 9 k-points, 827 bands, 100 eV screening cutoff): 72 s on 4 vCPUs (AMD EPYC).", "G₀W₀@r²SCAN quasiparticle energies with their ground state (18 atoms, 16 k-points, 827 bands, 100 eV screening cutoff): 74 s on 16 vCPUs (Intel Xeon).", "r²SCAN single point with band energies, 2 runs (18 atoms, 32 k-points): 12 s (bands at 1 k-point) and 14 s (bands at 4 k-points) on 4 vCPUs (Intel Xeon 6975P-C).", "G₀W₀@r²SCAN quasiparticle energies without the basis correction, with their ground state (18 atoms, 16 k-points, 827 bands, 100 eV screening cutoff): 2.9 min on 4 vCPUs (Intel Xeon).", "G₀W₀@r²SCAN quasiparticle energies with the basis correction, with their ground state (18 atoms, 16 k-points, 557 bands, 101 eV screening cutoff): 3.0 min on 4 vCPUs (Intel Xeon).", "G₀W₀@r²SCAN quasiparticle energies with the basis correction and off-diagonal terms, with their ground state (18 atoms, 16 k-points, 557 bands, 101 eV screening cutoff): 3.8 min on 4 vCPUs (Intel Xeon).", "r²SCAN+SOC single point with band energies (18 atoms, 32 k-points, with a search for the band edges over many further k-points): 4 s on one H100 GPU.", "Together these used 65 vCPU-minutes and 4 s of an H100."]}}